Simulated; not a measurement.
{"material": "amorphous Y₀.₉Ge₀.₁O₁.₅₅ on GaN", "family": "amorphous insulators on GaN and silicon carbide", "design": {"channel": "GaN", "host": "Y", "guest": "Ge", "share": 0.1, "nitrogen": 0}, "what": "one cell of amorphous Y₀.₉Ge₀.₁O₁.₅₅", "formula": "Y36Ge4O62", "method": "Quenched from the melt with the learned potential PET-MAD, which also gave the vibrations, and relaxed with its cell in r²SCAN (our DFT code). The gap with vibrations is from one snapshot, so its difference from the gap at rest is noisy. A gap is at Γ. It passes over one filled level for every 20 anions, and up to as many empty ones that are spread over fewer than ten atoms. The optical permittivity is from r²SCAN in VASP.", "check_against_measurements": {"summary": "Barriers for holes were compared with 18 photoemission values from three groups, mostly of simple oxides on GaN. A change of insulator within one group's values was 0.63 eV off, against 1.03 eV for predicting no change, but among the metal oxides alone it was hardly better than predicting no change. Barriers for electrons failed the same check (1.6 eV off, no better than no change), and oxynitrides, the interface's own dipole and the other properties are unchecked.", "properties": {"barrier for holes": {"bar": "missed, with an error in a change of 0.63 eV, where 0.5 was allowed and predicting no change gives 1.03", "least_change_taken_as_resolved": "0.65 eV"}}, "failed": {"barrier for electrons": "an error in a change of 1.63 eV, against a bar of 0.50 and 1.60 for predicting no change"}}, "known_limit": "Against 12 measured cases on GaN and SiC, ten of this method's conduction edges were within about 0.8 eV, as often high as low. MgO's was about 3 eV too low, and that of an oxide of Al and Ti 1.5 eV too high. So a change in the barrier for electrons between insulators was no better than predicting none.", "caveats": ["By our own rule, a cell is partly crystallised if its cations' strongest Bragg peak is over half a perfect crystal's. Glassy ones have 0.15 to 0.4 of it, and some lie between.", "The hybrid's gaps of these glasses can miss those of real films by about 2 eV either way. Silica's is 9.9 eV against a measured 8.9 (Afanas'ev and Stesmans, 2000), and MgO's barriers on GaN are 2.3 eV for holes and 0.1 for electrons, against a measured 1.2 and 2.8 (Supardan and colleagues, 2019)."], "quench_ps": 14.1, "partly_crystallised": false, "density_g_cm3": 4.885, "optical_permittivity_zz": 3.682, "gap_ev": {"r2scan": 3.721, "hse06": 4.727, "dielectric_dependent_pbe0": 5.654, "dielectric_dependent_pbe0_with_vibrations": 5.592}, "cations": {"Ge": {"anions_around": 4.0, "median_bond_angstrom": 1.764}, "Y": {"anions_around": 6.417, "median_bond_angstrom": 2.29}}, "largest_force_left_ev_angstrom": 0.024, "structure_from_learned_potential": {"lattice_angstrom": [[11.526, 0.0, 0.0], [0.0, 11.526, 0.0], [0.0, 0.0, 11.526]], "sites_fractional": [["Ge", 0.1497, 0.0362, 0.4918], ["Y", 0.0279, 0.5778, 0.1818], ["O", 0.1308, 0.6932, 0.3124], ["Y", 0.9786, 0.5253, 0.6044], ["Y", 0.3945, 0.1891, 0.4378], ["O", 0.334, 0.0366, 0.8134], ["O", 0.4829, 0.8243, 0.687], ["Y", 0.2166, 0.171, 0.889], ["O", 0.4825, 0.1584, 0.2748], ["O", 0.5317, 0.9709, 0.0312], ["Ge", 0.8095, 0.7457, 0.8744], ["O", 0.9333, 0.3534, 0.5306], ["O", 0.2177, 0.5039, 0.1435], ["Y", 0.7928, 0.4423, 0.4137], ["Y", 0.2305, 0.3961, 0.6912], ["Y", 0.7208, 0.4737, 0.7682], ["Y", 0.4149, 0.6679, 0.7845], ["Y", 0.6213, 0.2862, 0.2596], ["O", 0.0943, 0.2648, 0.7756], ["O", 0.6428, 0.8505, 0.2226], ["Y", 0.2758, 0.8197, 0.2743], ["O", 0.5748, 0.5863, 0.7264], ["O", 0.9419, 0.0424, 0.7519], ["O", 0.4219, 0.7145, 0.286], ["O", 0.4955, 0.6187, 0.4992], ["Y", 0.9806, 0.3831, 0.8961], ["O", 0.2683, 0.2131, 0.0723], ["O", 0.5402, 0.1193, 0.5416], ["Ge", 0.6614, 0.0436, 0.5891], ["O", 0.8703, 0.6751, 0.1762], ["Y", 0.4497, 0.1301, 0.0899], ["Y", 0.469, 0.1885, 0.7335], ["O", 0.7026, 0.1908, 0.1096], ["Y", 0.8859, 0.9014, 0.6383], ["Y", 0.3051, 0.5968, 0.4623], ["O", 0.4795, 0.3384, 0.12], ["O", 0.1334, 0.0212, 0.9911], ["O", 0.8449, 0.5968, 0.8716], ["O", 0.1064, 0.9344, 0.5971], ["Y", 0.0761, 0.3235, 0.4013], ["Y", 0.2971, 0.8979, 0.9615], ["O", 0.8048, 0.0946, 0.5596], ["O", 0.7333, 0.4388, 0.2227], ["O", 0.7471, 0.7991, 0.744], ["Y", 0.3126, 0.8979, 0.6504], ["O", 0.9983, 0.7165, 0.6281], ["O", 0.3724, 0.3013, 0.5903], ["O", 0.3538, 0.5478, 0.9356], ["O", 0.2938, 0.0583, 0.533], ["O", 0.6889, 0.8998, 0.5479], ["Y", 0.9484, 0.0192, 0.932], ["O", 0.7591, 0.0157, 0.9395], ["Y", 0.3191, 0.3627, 0.2086], ["Y", 0.6378, 0.7111, 0.5813], ["O", 0.2377, 0.2318, 0.327], ["O", 0.1432, 0.9688, 0.3531], ["Y", 0.75, 0.5562, 0.073], ["O", 0.3854, 0.4563, 0.3567], ["O", 0.5793, 0.344, 0.7336], ["Y", 0.4869, 0.391, 0.9403], ["O", 0.1105, 0.6305, 0.9896], ["O", 0.3367, 0.5443, 0.6531], ["O", 0.3133, 0.9707, 0.1516], ["O", 0.9124, 0.8843, 0.4465], ["O", 0.7154, 0.6475, 0.3999], ["O", 0.9431, 0.8225, 0.8758], ["O", 0.6779, 0.4138, 0.9497], ["Y", 0.5523, 0.5728, 0.3176], ["Y", 0.0766, 0.6958, 0.8144], ["Y", 0.8804, 0.296, 0.1658], ["Y", 0.7984, 0.7935, 0.3027], ["O", 0.8598, 0.9724, 0.2213], ["O", 0.932, 0.4506, 0.0634], ["O", 0.702, 0.7714, 0.9773], ["O", 0.2414, 0.7863, 0.7985], ["O", 0.6072, 0.3966, 0.4263], ["O", 0.8428, 0.322, 0.783], ["O", 0.293, 0.7436, 0.0873], ["O", 0.6331, 0.0655, 0.7408], ["O", 0.9696, 0.441, 0.3045], ["Y", 0.1655, 0.0958, 0.1851], ["Y", 0.0752, 0.7893, 0.4665], ["Ge", 0.254, 0.6047, 0.0351], ["Y", 0.5967, 0.9062, 0.854], ["O", 0.0125, 0.189, 0.2548], ["O", 0.3362, 0.307, 0.828], ["O", 0.0493, 0.1496, 0.4997], ["O", 0.2674, 0.7853, 0.4934], ["O", 0.5266, 0.2009, 0.9227], ["O", 0.9262, 0.2127, 0.9852], ["Y", 0.5129, 0.7715, 0.1116], ["Y", 0.7192, 0.2108, 0.9144], ["O", 0.5753, 0.6004, 0.1264], ["O", 0.1484, 0.4703, 0.5154], ["Y", 0.9361, 0.2074, 0.66], ["Y", 0.7059, 0.9958, 0.1191], ["Y", 0.5048, 0.4443, 0.5842], ["Y", 0.8932, 0.0801, 0.3696], ["O", 0.0722, 0.5066, 0.765], ["O", 0.4553, 0.7924, 0.9225], ["O", 0.787, 0.5362, 0.5977], ["O", 0.7914, 0.2379, 0.3368]]}, "structure_after_r2scan": {"lattice_angstrom": [[11.812, 0.098, 0.095], [0.098, 11.346, -0.278], [0.095, -0.278, 11.38]], "sites_fractional": [["Ge", 0.1576, 0.0377, 0.4937], ["Y", 0.022, 0.5775, 0.1879], ["O", 0.1302, 0.6861, 0.3168], ["Y", 0.9784, 0.5293, 0.5928], ["Y", 0.3962, 0.1845, 0.4342], ["O", 0.3361, 0.0362, 0.8172], ["O", 0.4841, 0.8249, 0.6923], ["Y", 0.2174, 0.1753, 0.8905], ["O", 0.4835, 0.1615, 0.2685], ["O", 0.5447, 0.9736, 0.033], ["Ge", 0.8096, 0.7472, 0.8789], ["O", 0.9341, 0.3502, 0.5298], ["O", 0.2141, 0.4986, 0.1452], ["Y", 0.7894, 0.4415, 0.4154], ["Y", 0.2296, 0.395, 0.6917], ["Y", 0.719, 0.4712, 0.7635], ["Y", 0.4138, 0.6682, 0.7873], ["Y", 0.6235, 0.2839, 0.2595], ["O", 0.0959, 0.2705, 0.7801], ["O", 0.6435, 0.8581, 0.2296], ["Y", 0.2696, 0.811, 0.2689], ["O", 0.572, 0.585, 0.7262], ["O", 0.9439, 0.0423, 0.7505], ["O", 0.419, 0.7127, 0.2736], ["O", 0.4896, 0.6219, 0.5001], ["Y", 0.9786, 0.4009, 0.8944], ["O", 0.2747, 0.2093, 0.0744], ["O", 0.5433, 0.1164, 0.5363], ["Ge", 0.6637, 0.0445, 0.5847], ["O", 0.8684, 0.6785, 0.1864], ["Y", 0.4547, 0.1328, 0.0818], ["Y", 0.4696, 0.1893, 0.7326], ["O", 0.7083, 0.1886, 0.1065], ["Y", 0.8773, 0.9, 0.641], ["Y", 0.3023, 0.5937, 0.4665], ["O", 0.4817, 0.3435, 0.123], ["O", 0.1341, 0.0241, 0.9923], ["O", 0.8393, 0.5938, 0.8764], ["O", 0.1173, 0.9419, 0.602], ["Y", 0.0756, 0.3231, 0.398], ["Y", 0.2907, 0.8954, 0.9628], ["O", 0.8042, 0.0966, 0.5616], ["O", 0.7291, 0.4391, 0.2238], ["O", 0.7468, 0.7955, 0.748], ["Y", 0.315, 0.8978, 0.6503], ["O", 0.9989, 0.7241, 0.6302], ["O", 0.3737, 0.2998, 0.5909], ["O", 0.3527, 0.5478, 0.9358], ["O", 0.2998, 0.056, 0.5298], ["O", 0.6938, 0.8952, 0.5427], ["Y", 0.9521, 0.0241, 0.9321], ["O", 0.7665, 0.0131, 0.9316], ["Y", 0.3209, 0.3613, 0.2106], ["Y", 0.634, 0.7082, 0.5827], ["O", 0.2399, 0.2297, 0.3274], ["O", 0.1464, 0.9663, 0.3518], ["Y", 0.7515, 0.5579, 0.0772], ["O", 0.3905, 0.4515, 0.3615], ["O", 0.5771, 0.3447, 0.7297], ["Y", 0.494, 0.398, 0.9443], ["O", 0.1016, 0.5917, 0.9723], ["O", 0.3323, 0.5449, 0.6552], ["O", 0.3179, 0.9626, 0.1504], ["O", 0.9172, 0.8871, 0.4499], ["O", 0.7059, 0.6484, 0.4006], ["O", 0.9418, 0.8189, 0.8833], ["O", 0.679, 0.4149, 0.9475], ["Y", 0.5497, 0.5713, 0.3146], ["Y", 0.0786, 0.6979, 0.8116], ["Y", 0.8787, 0.2923, 0.163], ["Y", 0.79, 0.7996, 0.3171], ["O", 0.8575, 0.9714, 0.2267], ["O", 0.9257, 0.4511, 0.0702], ["O", 0.7048, 0.781, 0.9853], ["O", 0.2418, 0.7843, 0.7961], ["O", 0.6084, 0.3972, 0.4288], ["O", 0.8443, 0.3249, 0.7823], ["O", 0.2523, 0.7412, 0.0781], ["O", 0.6327, 0.0631, 0.7387], ["O", 0.9658, 0.4492, 0.3139], ["Y", 0.1724, 0.0934, 0.1861], ["Y", 0.0779, 0.7942, 0.4698], ["Ge", 0.2399, 0.5924, 0.0297], ["Y", 0.5949, 0.9062, 0.8527], ["O", 0.015, 0.1887, 0.2507], ["O", 0.3355, 0.3071, 0.8305], ["O", 0.0581, 0.153, 0.4999], ["O", 0.2679, 0.785, 0.4908], ["O", 0.5323, 0.2043, 0.9196], ["O", 0.9226, 0.2159, 0.9799], ["Y", 0.518, 0.7798, 0.1166], ["Y", 0.7234, 0.2088, 0.9101], ["O", 0.5778, 0.6024, 0.1214], ["O", 0.1513, 0.4673, 0.5129], ["Y", 0.9429, 0.2082, 0.6619], ["Y", 0.7144, 0.9886, 0.1139], ["Y", 0.5001, 0.444, 0.5829], ["Y", 0.8987, 0.0838, 0.3713], ["O", 0.0653, 0.5099, 0.7513], ["O", 0.4518, 0.7947, 0.9313], ["O", 0.7881, 0.5431, 0.5973], ["O", 0.7927, 0.2389, 0.3358]]}, "run_times": ["r²SCAN and HSE06 on the channel's crystal in our DFT code (4 atoms): 11 s on 16 vCPUs (Intel Xeon).", "melt, quench and vibrations of the glass with PET-MAD, 6 runs (102 atoms): 1,871 to 2,414 s each on 4 vCPUs (AMD EPYC).", "r²SCAN relaxation of the glass in our DFT code, 6 runs (102 atoms): 98 to 624 s each on 16 vCPUs (AMD EPYC, Intel Xeon).", "levels of the glass in our DFT code, once with HSE06 and twice with dielectric-dependent PBE0, 6 runs (102 atoms): 243 to 531 s each on 16 vCPUs (AMD EPYC, Intel Xeon).", "melt and quench of the insulator on the channel with PET-MAD, 10 runs (279 atoms): 704 to 1,268 s each on 16 vCPUs (AMD EPYC, Intel Xeon).", "r²SCAN relaxation of the stack in our DFT code, 10 runs (369 atoms): 360 to 1,029 s each on 16 vCPUs (Intel Xeon)."]}